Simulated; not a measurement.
{"formula": "Ag2AuSbS4", "space_group": "Pmn2_1", "property": "Mössbauer parameters", "of": {"nucleus": "197Au"}, "method": {"name": "r²SCAN", "program": "dft", "known_error": "Those of linear gold(I) were 11 to 38% too small, and those of square-planar gold(III) up to 1.9 mm/s off, most of all where the measured one is near zero."}, "notes": ["Spin–orbit coupling is left out, which can move the gradients at and beside Au and Sb. In our tests it moved some heavy elements' by next to nothing, and Bi's in Bi₂Se₃ by over half.", "The remaining notes are on the crystal's structure and ground state.", "r²SCAN puts Cu's and Ag's filled d levels too high, so such a compound's gap is typically 0.6 to 1.1 eV too narrow, and can close."], "caution": "The crystal's structure or ground state is in some doubt; see the notes after the results.", "structure": {"cell": {"a": 7.92, "b": 7.281, "c": 6.639}, "sites": [["Ag", "4b", 0.2748, 0.2136, 0], ["Au", "2a", 0, 0.794, -0.0907], ["Sb", "2a", 0, 0.3299, 0.5019], ["S", "2a", 0, 0.3578, 0.8514], ["S", "2a", 0, 0.6056, 0.3158], ["S", "4b", 0.2189, 0.13, 0.3688]], "relaxed_in": "r²SCAN", "starting_structure": "a calculated one from the Alexandria database"}, "values": {"sites": {"Au": {"isomer_shift_mm_per_s": null, "quadrupole_splitting_mm_per_s": -4.37, "Vzz_1e21_V_per_m2": -40.7, "asymmetry": 0.26, "Vzz_axis": "along a"}}}, "ground_state": {"method": "r²SCAN", "program": "dft", "energy_above_hull_meV_per_atom": 85, "magnetic_order": "none"}, "notes_on_the_results": {"notes": ["The parameters are for atoms at rest. Velocities are for the γ ray of 77.3 keV. The splitting has the sign of eQVzz, for the ground level's tabulated quadrupole moment Q of +547 mb (Stone, IAEA, INDC(NDS)-0833, 2021).", "At Au the isomer shift comes out as +1.05 mm/s.", "By Löwdin's projections in the DFT code, Au's d orbitals hold 9.68 electrons, and dxy + dx²−y² − (dxz + dyz)/2 − dz² is +0.21, with z along the axis of Vzz. These counts move charge from anions to cations, so they compare only between sites with like neighbours, and to about 0.03 electron. A positive imbalance makes Vzz more positive, but uneven p orbitals, which aren't counted, often outweigh it.", "The isomer shift is against a source in Pt, from the density at the nucleus by a straight line that is fitted to the measured shifts of 12 sites. It misses those by nearly a fifth of their range, so the shift isn't given as a value.", "The remaining notes are on the crystal's structure and ground state.", "The crystal's relaxation moved far from the starting structure."]}, "run_times": {"this_property": ["r²SCAN single point with electric field gradients (16 atoms, 120 k-points): 30 s on 4 vCPUs (Intel Xeon).", "r²SCAN single point (16 atoms, 120 k-points): 54 s on 4 vCPUs (AMD EPYC).", "Together these used 5.6 vCPU-minutes."]}}